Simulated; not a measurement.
{"formula": "Sc2TiRu5Si2", "space_group": "P4/mbm", "property": "Bader charges", "method": {"name": "r²SCAN, with Bader's analysis of the density", "program": "our DFT code", "known_error": "In our tests on over 100 crystals, our DFT code's and VASP's mean charges of an element differed by 0.01 e in the median, and by about 0.3 e at most, in perchlorates, where our DFT code's match a calculation with all the electrons."}, "notes": ["Sites are numbered by element in the order of the structure's list, and are given only where an element's atoms differ by 0.05 e or more.", "A Bader charge is not an oxidation state: in a salt it's usually smaller, and in an alloy it also counts how the atoms share the space.", "Our own script averages the atoms' charges, and gives any maximum of the density on a bond between two like atoms of a non-metal or metalloid to those atoms.", "Electrons between the atoms, as in an electride, count as an atom's unless the density has a maximum there."], "values": {"mean_charges_e": {"Sc": 1.63, "Ti": 1.41, "Ru": -1.21, "Si": 0.69}, "charges_of_unlike_sites_e": {"Ru1": -1.15, "Ru2": -1.22}, "mean_basin_volumes_Å3": {"Sc": 10.4, "Ti": 9.5, "Ru": 19.9, "Si": 9.9}}, "structure": {"cell": {"a": 9.727, "c": 3.164}, "sites": [["Sc", "4g", 0.172, 0.672, 0], ["Ti", "2a", 0, 0, 0], ["Ru", "2c", 0, 0.5, 0.5], ["Ru", "8j", 0.0688, 0.2049, 0.5], ["Si", "4g", 0.371, 0.871, 0]], "relaxed_in": "r²SCAN", "starting_structure": "a calculated one from the Alexandria database"}, "ground_state": {"method": "r²SCAN", "program": "our DFT code", "energy_above_hull_meV_per_atom": 37, "magnetic_order": "none"}, "run_times": {"this_property": ["Our DFT code, r²SCAN single point with Bader charges (20 atoms, 288 k-points): 19 s on 16 vCPUs (AMD EPYC)."]}}